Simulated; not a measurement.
{"formula": "MnInF5", "space_group": "Immm", "property": "refractive index and optical absorption", "method": {"name": "r²SCAN+U by independent particles, moved to HSE06's gap, without excitons, local fields, phonons or spin–orbit coupling", "program": "dft", "known_error": "We have no test on magnets, and in our tests on 54 other crystals with direct gaps over 1.2 eV, it missed the refractive index measured below the gap by 3% on average."}, "notes": ["In a magnet one shift for all transitions is crude, and those within an ion's own shell, which colour many such crystals, are missing.", "Spin–orbit coupling, which is left out, may change the gap and this spectrum.", "The onsets share the error of HSE06's gap. We have no test on such salts of divalent manganese, and in our tests on ten ionic halides without moments, to which it gave 4 to 6 eV, HSE06 was 1.1 to 2.6 eV narrower than the measured band gap.", "The remaining notes are on the crystal's structure and ground state.", "In our tests on five chlorides and bromides, the gap in r²SCAN with a U was up to 1.5 eV too narrow. We have tested no fluoride, whose gap may be several eV too narrow.", "r²SCAN+U can choose the wrong magnetic order, or give one to a crystal that really has none."], "caution": "The crystal's structure or ground state is in some doubt; see the notes after the results.", "structure": {"cell": {"a": 4.033, "b": 6.655, "c": 8.089}, "sites": [["Mn", "2a", 0, 0, 0], ["In", "2c", 0.5, 0.5, 0], ["F", "2d", 0.5, 0, 0.5], ["F", "4h", 0, 0.3113, 0.5], ["F", "4i", 0, 0, 0.2436]], "relaxed_in": "r²SCAN+U (U = 1.7 eV on Mn)", "starting_structure": "a guess, made by putting other elements into a known structure and scaling its cell"}, "values": {"refractive_index_at_long_wavelengths": 1.45, "electronic_permittivity": 2.12, "refractive_index_at_589_nm": 1.47, "refractive_index_at_589_nm_by_polarisation": {"along a": 1.47, "along b": 1.46, "along c": 1.47}, "birefringence_at_long_wavelengths": 0.01, "birefringence_at_589_nm": 0.011, "abbe_number": 60, "onset_of_direct_absorption_at_1_per_μm_eV": 5.14, "onset_above_band_gap_eV": 1.07, "onset_of_direct_absorption_at_10_per_μm_eV": 7.19, "direct_absorption_at_589_nm_per_μm": 0, "efficiency_of_an_ideal_solar_cell_0.5_μm_thick_by_direct_absorption_percent": 0.0}, "ground_state": {"method": "r²SCAN+U", "program": "dft", "energy_above_hull_meV_per_atom": 82, "magnetic_order": "antiferromagnetic"}, "notes_on_the_results": {"notes": ["Every transition is moved up by 1.10 eV, which makes the least direct gap 4.07 eV, as in HSE06. That is also its band gap.", "The transition across r²SCAN+U's least direct gap is forbidden or nearly so: its Kane energy 2|p|²/m is under 0.01 eV. The first transition at that point whose mean Kane energy is 1 eV or more lies 2.90 eV higher.", "Direct absorption that is under 1 per μm, but can still matter in a thick piece, begins at the least direct gap of 4.07 eV.", "Some polarisation reaches 1 per μm at 4.91 eV, and at 5.44 eV all of them do, a spread of 0.53 eV. By axis, it is first reached at 5.42 eV along a, 5.34 eV along b and 4.91 eV along c.", "Up to 11 eV, the mean ε₂, smoothed by 0.1 eV, has peaks of 0.30 at 6.1 eV and 2.0 at 9.9 eV.", "The remaining notes are on the crystal's structure and ground state.", "Another structure of this formula, one built by analogy in space group Cmcm, lies 9 meV per atom below the crystal."]}, "run_times": {"this_property": ["HSE06 single point with band energies (14 atoms, 45 k-points, bands at 5 k-points, spin-polarised): 24 s on 16 vCPUs (AMD EPYC).", "r²SCAN+U single point with independent-particle optics (14 atoms, 180 k-points, 119 bands, k·p interpolation between the k-points, spin-polarised): 50 s on 16 vCPUs (AMD EPYC).", "r²SCAN+U single point with independent-particle optics (14 atoms, 180 k-points, 1 k-point for the optics, 34 empty bands, spin-polarised): 31 s on 16 vCPUs (AMD EPYC).", "Together these used 28 vCPU-minutes."]}}